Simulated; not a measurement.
{"formula": "CaHPO3·H2O", "space_group": "P2_1/c", "property": "spin–orbit splittings at the band edges", "method": {"name": "r²SCAN with spin–orbit coupling", "program": "dft", "known_error": "In our tests on 11 semiconductors with no atom heavier than tellurium, r²SCAN's split-off energies were typically 5% under the measured ones (in Carrier and Wei, arXiv:cond-mat/0403409), while its gaps are usually too narrow, and its spin splittings have had only one test against measurement (Sakano et al., arXiv:1205.3005)."}, "notes": ["The bands, and so the gap, were made self-consistent with spin–orbit coupling, with no atom moved.", "The crystal has an inversion, which with time reversal keeps every level twofold, so no band's spins are split.", "Coordinates of k are in the reciprocal axes of the conventional cell.", "The remaining notes are on the crystal's structure and ground state.", "The gap in r²SCAN+rVV10 is typically 20 to 30% too narrow, by our tests."], "values": {"r²SCAN_gap_without_the_coupling_eV": 6.96, "r²SCAN_gap_with_the_coupling_eV": 6.96, "valence_top_at": "zone-boundary point k = (0.5, 0, 0)", "conduction_bottom_at": "Γ", "valence_spin_splitting_meV": 0, "valence_spin_splitting_coefficient_α_eV_Å": 0, "conduction_spin_splitting_meV": 0, "conduction_spin_splitting_coefficient_α_eV_Å": 0}, "structure": {"cell": {"a": 7.52, "b": 6.67, "c": 7.904, "beta": 109.88}, "sites": [["Ca", "4e", 0.1075, 0.1333, 0.3486], ["H", "4e", 0.3132, 0.0549, 0.7182], ["H", "4e", 0.3955, 0.7311, 0.5146], ["H", "4e", 0.4984, 0.0888, 0.6749], ["P", "4e", 0.2272, 0.6391, 0.5119], ["O", "4e", 0.067, 0.704, 0.9556], ["O", "4e", 0.1803, 0.0211, 0.8635], ["O", "4e", 0.2616, 0.559, 0.7], ["O", "4e", 0.3604, 0.1032, 0.6244]], "relaxed_in": "r²SCAN+rVV10", "starting_structure": "a measured one from the Crystallography Open Database"}, "ground_state": {"method": "r²SCAN+rVV10", "program": "dft", "energy_above_hull_meV_per_atom": 18, "magnetic_order": "none"}, "notes_on_the_results": {"notes": ["Without the coupling, neither edge is a threefold level that lies clear of the other bands, so no split-off energy is given."]}, "run_times": {"this_property": ["r²SCAN single point (36 atoms, 24 k-points): 14 s on 4 vCPUs (AMD EPYC).", "r²SCAN single point (36 atoms, 120 k-points): 12 s on 16 vCPUs (AMD EPYC).", "r²SCAN single point with band energies, 2 runs (36 atoms, 24 k-points): 7 s (bands at 20 k-points) and 16 s (bands at 85 k-points) on 16 vCPUs (AMD EPYC).", "r²SCAN+SOC single point with band energies (36 atoms, 24 k-points, with a search for the band edges over many further k-points): 23 s on 16 vCPUs (AMD EPYC).", "Together these used 16 vCPU-minutes."]}}